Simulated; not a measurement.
{"formula": "MoO2F2", "space_group": "Pmc2_1", "property": "piezoelectric response", "method": {"name": "r²SCAN+rVV10, from the Berry phases and stresses of strained cells, the Born charges and the vibrations at Γ, at 0 K, with the response to a field in r²SCAN", "program": "dft", "known_error": "In our tests of r²SCAN on three crystals like wurtzite, d₃₃ was 2 to 20% from the measured one, and a soft crystal's coefficients, or those whose electrons' and atoms' parts largely cancel, can be much further off."}, "notes": ["The remaining notes are on the crystal's structure and ground state.", "In a wide-gap oxide of Ti, V, Nb, Ta, Mo or W, the gap in r²SCAN+rVV10 is typically 0 to 15% below the measured edge of absorption, by our tests."], "caution": "Some of these results are doubtful; see the notes after them.", "values": {"largest_longitudinal_e_C_per_m2": null, "largest_longitudinal_d_pC_per_N": null, "largest_shear_d_pC_per_N": null, "size_of_hydrostatic_d_pC_per_N": null, "largest_longitudinal_g_mV_m_per_N": null, "largest_thickness_coupling_k2_percent": null, "largest_shear_thickness_coupling_k2_percent": null, "largest_clamped_film_e31f_C_per_m2": null, "largest_harvesting_figure_GPa": null, "e_C_per_m2": null, "d_pC_per_N": null}, "structure": {"cell": {"a": 6.38, "b": 3.944, "c": 7.793}, "sites": [["Mo", "2a", 0, 0.0614, 0], ["O", "2a", 0, 0.0063, 0.219], ["O", "2a", 0, 0.4935, 0.9765], ["F", "4c", 0.278, 0.0289, 0.4558]], "relaxed_in": "r²SCAN+rVV10", "starting_structure": "a calculated one from the Alexandria database"}, "ground_state": {"method": "r²SCAN+rVV10", "program": "dft", "energy_above_hull_meV_per_atom": 61, "magnetic_order": "none"}, "notes_on_the_results": {"notes": ["No reliable coefficients were found. The lowest vibration at Γ has a frequency of 20i cm⁻¹, which is within its error of zero, so the calculation can't tell whether the crystal would distort. That vibration's kinetic energy is 67% F and 30% O.", "The remaining notes are on the crystal's structure and ground state.", "The crystal lies 61 meV per atom above another structure of this formula, one from Alexandria in space group Cmcm."]}, "run_times": {"this_property": ["r²SCAN+rVV10 finite-difference Γ-point phonons with their ground state (10 atoms, 54 k-points): 50 s on 16 vCPUs (Intel Xeon).", "r²SCAN DFPT permittivity and Born charges with their ground state (10 atoms, 54 k-points, further k-points of its own for the field's response): 13 s on 16 vCPUs (AMD EPYC).", "Together these used 17 vCPU-minutes."]}}